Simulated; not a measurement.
{"formula": "Ir3Ga2Al", "space_group": "P4/mmm", "property": "plasma frequency and Fermi velocity", "method": {"name": "r²SCAN", "program": "The DFT code and BoltzTraP2 26.3.1", "known_error": "In our tests on 28 metals, its plasma frequencies missed the measured ones by 13% in the median and were mostly too high, most of all in the magnets Fe and FeSn, at 1.7 and 2.6 times the measured."}, "notes": ["BoltzTraP2 interpolated the bands from 11264 irreducible k-points. The sums over the Fermi surface are at 300 K, without spin–orbit coupling. The plasma frequency is Drude's, unscreened. All electrons are taken to have one mean free path λ, which isn't calculated. Correlations that make electrons heavier are left out."], "values": {"plasma_frequency_eV": 4.35, "rms_fermi_velocity_1e5_m_per_s": 6.59, "resistivity_times_mean_free_path_1e-16_ohm_m2": 21.1, "lowest_plasma_frequency_eV": 4.3, "highest_plasma_frequency_eV": 4.37, "resistivity_times_mean_free_path_along_best_axis_1e-16_ohm_m2": 20.7, "resistivity_times_mean_free_path_along_worst_axis_1e-16_ohm_m2": 22.1}, "structure": {"cell": {"a": 3.015, "c": 9.051}, "sites": [["Ir", "1a", 0, 0, 0], ["Ir", "2g", 0, 0, 0.3358], ["Ga", "2h", 0.5, 0.5, 0.1676], ["Al", "1d", 0.5, 0.5, 0.5]], "relaxed_in": "r²SCAN", "starting_structure": "a calculated one from the Alexandria database"}, "ground_state": {"method": "r²SCAN", "program": "dft", "energy_above_hull_meV_per_atom": 12, "magnetic_order": "none"}, "notes_on_the_results": {"notes": ["The plasma frequency is 4.37 eV in the ab plane and 4.30 along c, with a root mean square of 4.35. On their own k-mesh, these sums have 0.23 states per eV and atom at the Fermi level.", "The resistivity times λ is 20.7 × 10⁻¹⁶ Ω m² in the ab plane and 22.1 along c, with a harmonic mean of 21.1."]}, "run_times": {"this_property": ["r²SCAN single point with band energies, 7 runs (6 atoms, 486 k-points): from 10 s (bands at 98 k-points) to 19 s (bands at 320 k-points) on 4 vCPUs (AMD EPYC), summing to 1.7 min.", "r²SCAN single point with band energies, 10 runs (6 atoms, 486 k-points): from 11 s (bands at 544 k-points) to 21 s (bands at 1,877 k-points) on 16 vCPUs (AMD EPYC), summing to 3.0 min.", "BoltzTraP2, band interpolation and Boltzmann transport, 4 runs (6 atoms, 7 bands): from 12 s (98 irreducible k-points) to 28 s (1,496 irreducible k-points) on 4 vCPUs (Intel Xeon), summing to 67 s.", "BoltzTraP2, band interpolation and Boltzmann transport, 2 runs (6 atoms, 7 bands): 88 s (4,140 irreducible k-points) and 11 min (11,264 irreducible k-points) on 32 vCPUs (Intel Xeon).", "Together these used 7.6 vCPU-hours."]}}